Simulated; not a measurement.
{"formula": "Au7Ga3", "space_group": "P6_3mc", "property": "electric field gradients and quadrupole couplings", "method": {"name": "r²SCAN", "program": "dft", "known_error": "These runs use's own PAW data, which differ from the ground state's."}, "notes": ["The gradients are for atoms at rest. Vzz is the tensor's principal value of largest size. A coupling is the size of eQVzz/h, for the isotope's tabulated quadrupole moment Q (Stone, IAEA, INDC(NDS)-0833, 2021). A site's number counts its element's sites in the structure's order.", "Spin–orbit coupling is left out, which can move the gradients at and beside Au. In our tests it moved some heavy elements' by next to nothing, and Bi's in Bi₂Se₃ by over half."], "caution": "Some of these results are doubtful; see the notes after them.", "values": {"sites": {"Au1": {"Vzz_1e21_V_per_m2": -7.69, "asymmetry": 0.0, "Vzz_axis": "along c", "isotope": "197Au", "quadrupole_coupling_size_MHz": 102, "highest_NQR_line_MHz": 50.9}, "Au2": {"Vzz_1e21_V_per_m2": 23.8, "asymmetry": 0.4, "Vzz_axis": "at 39° to its shortest bond (to Ga)", "isotope": "197Au", "quadrupole_coupling_size_MHz": 315, "highest_NQR_line_MHz": 161}, "Au3": {"Vzz_1e21_V_per_m2": -10.5, "asymmetry": 0.35, "Vzz_axis": "at right angles to c (towards a neighbouring Au)", "isotope": "197Au", "quadrupole_coupling_size_MHz": 139, "highest_NQR_line_MHz": 70.9}, "Ga": {"Vzz_1e21_V_per_m2": 1.11, "asymmetry": 0.06, "isotope": "69Ga", "quadrupole_coupling_size_MHz": 4.58, "highest_NQR_line_MHz": 2.29}}}, "structure": {"cell": {"a": 8.372, "c": 5.913}, "sites": [["Au", "2b", "1/3", "2/3", 0], ["Au", "6c", 0.1113, 0.8887, 0.3042], ["Au", "6c", 0.4664, 0.5336, 0.3575], ["Ga", "6c", 0.2042, 0.7958, 0.69]], "relaxed_in": "r²SCAN", "starting_structure": "a calculated one from the Alexandria database"}, "ground_state": {"method": "r²SCAN", "program": "dft", "energy_above_hull_meV_per_atom": 27, "magnetic_order": "none"}, "notes_on_the_results": {"notes": ["At Au1, a coarser mesh of k-points changes the gradient by 8%.", "By Löwdin's projections in the DFT code, Au1's d orbitals hold 9.67 electrons, and dxy + dx²−y² − (dxz + dyz)/2 − dz² is +0.04, with z along the axis of Vzz; Au2's d orbitals hold 9.68 electrons, and dxy + dx²−y² − (dxz + dyz)/2 − dz² is −0.08, with z along the axis of Vzz; Au3's d orbitals hold 9.66 electrons, and dxy + dx²−y² − (dxz + dyz)/2 − dz² is +0.04, with z along the axis of Vzz. These counts move charge from anions to cations, so they compare only between sites with like neighbours, and to about 0.03 electron. A positive imbalance makes Vzz more positive, but uneven p orbitals, which aren't counted, often outweigh it.", "The gradient at Au1, Au2 and Au3 is less sure than the known error says. Those of linear gold(I) were 11 to 38% too small, and those of square-planar gold(III) up to 1.9 mm/s off, most of all where the measured one is near zero.", "At Ga, a coarser mesh of k-points may change the gradient by up to a quarter, or by 0.04 × 10²¹ V/m² where it is small."]}, "run_times": {"this_property": ["r²SCAN single point with electric field gradients (20 atoms, 704 k-points): 2.2 min on 4 vCPUs (Intel Xeon).", "r²SCAN single point with electric field gradients on a coarser k-mesh as a check (20 atoms, 324 k-points): 82 s on 4 vCPUs (Intel Xeon).", "r²SCAN single point (20 atoms, 324 k-points): 25 s on 16 vCPUs (AMD EPYC).", "Together these used 21 vCPU-minutes."]}}